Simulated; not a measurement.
{"formula": "Mo2Fe3Ni", "space_group": "P6_3/mmc", "property": "magnetic ground state among collinear orders", "method": {"name": "r²SCAN", "program": "dft", "known_error": "On metals of V to Ni other than oxides and halides in our tests, it told rightly whether a magnet has a net moment or is an antiferromagnet in 82 of 96, made strong magnets' net moments 14% too large on average, and gave moments to 13 of 22 that have no magnetic order. Its competing phases and elements may have used any of our builds. Put on one zero, their energies agreed within 0.13 meV per atom in nine of ten, but about one magnetic run in fifty ended in another state."}, "notes": ["The moments are spins alone, and a site's is that within a sphere whose radius is about 0.4 of its atom's shortest bond.", "r²SCAN puts the magnetic metals Cr, Fe and Co too low in energy beside many of their compounds, so one that has been made can seem unstable, most of all where that element is among its competing phases.", "Plain r²SCAN's moments in the antiferromagnetic metals that we tested were about right where the measured ones are large, but 1 to 2 μB too high where those are about 2 μB or less. Plain r²SCAN also gives moments, small or large, to many metals that have no magnetic order."], "caution": "Some of these results are doubtful; see the notes after them.", "values": {"magnetic_order": "antiferromagnetic", "kind_of_order_is_decided_in_this_method": true, "net_moment_μB_per_formula_unit": 0.0, "site_moments_μB": {"Mo": [0.22, -0.22], "Fe": [2.47, -2.47]}, "list_of_orders": [{"order": "the ground state's order (spins opposed in none of the Fe–Fe pairs at 2.32 Å, none at 2.42 Å, none at 4.11 Å and all at 4.15 Å)", "energy_meV_per_magnetic_atom": -9.4}, {"order": "parallel spins", "energy_meV_per_magnetic_atom": 0}, {"order": "spins opposed in none of the Fe–Fe pairs at 2.32 Å, none at 2.42 Å, none at 4.11 Å and half at 4.15 Å", "energy_meV_per_magnetic_atom": 3.9}, {"order": "spins opposed in none of the Fe–Fe pairs at 2.32 Å, 2/3 at 2.42 Å, 2/3 at 4.11 Å and 1/3 at 4.15 Å", "energy_meV_per_magnetic_atom": 24}]}, "structure": {"cell": {"a": 4.693, "c": 7.893}, "sites": [["Mo", "4f", "1/3", "2/3", 0.0591], ["Fe", "6h", 0.8306, 0.6612, 0.25], ["Ni", "2a", 0, 0, 0]], "relaxed_in": "r²SCAN", "starting_structure": "a calculated one from the Alexandria database"}, "ground_state": {"method": "r²SCAN", "program": "dft", "energy_above_hull_meV_per_atom": 150}, "notes_on_the_results": {"notes": ["By their coarse meshes of k-points, the list's energies can be several meV off.", "Spins are parallel out to 4.06 Å, and opposed in all of the Fe–Fe pairs at 4.18 Å and in none at 4.69 Å. The spins form alternating (001) layers, 3.9 Å apart.", "This is the lowest state found from 15 collinear starts. The list's distances and energies, per Fe, are from rougher runs with fewer k-points, on the structure relaxed from parallel spins. With the two compared states relaxed and with the full k-points, this state lies 16.3 meV per Fe below parallel spins. The list leaves out further states, from +55 up."]}}